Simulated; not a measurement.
{"formula": "NaLi2PuCl8", "space_group": "P-1", "property": "effective masses", "method": {"name": "r²SCAN+rVV10 without spin–orbit coupling or phonons, as the bare bands' conductivity masses, averaged over each edge's carriers at 300 K", "program": "The DFT code and BoltzTraP2 26.3.1"}, "notes": ["A carrier's mass is the harmonic mean over directions.", "The distance to the next band is the least at one k-point, among the states within 0.1 eV of the edge.", "A density-of-states mass is that of one band with both spins which would hold as many carriers.", "The moments are held in their order, which a real crystal may have lost at 300 K. Another order, even of nearly the same energy, can halve or double a heavy mass.", "Values are capped at 50 mₑ. A heavier mass is only rough, and the interpolation's noise can make it far too light.", "In reality an actinide's 5f bands are much changed by spin–orbit coupling and by correlation, which are left out, so the figures for any edge that is made of them are only a rough guide.", "Coordinates of k are in the reciprocal axes of the conventional cell.", "The remaining notes are on the crystal's structure and ground state.", "A partly filled 5f shell has several states in r²SCAN, and a calculation can end in one that is up to 0.1 eV per atom above the lowest, with another gap and another ranking of the magnetic orders.", "r²SCAN puts the filled 5f levels of plutonium too high and the empty ones too low, so the real gap may be much wider than r²SCAN's, as it was by 1.5 to 2 eV in our tests of three dioxides.", "r²SCAN+rVV10 can choose the wrong magnetic order, or give one to a crystal that really has none."], "caution": "Some of these results are doubtful; see the notes after them.", "structure": {"cell": {"a": 6.276, "b": 6.365, "c": 8.095, "alpha": 73.27, "beta": 90.9, "gamma": 78.65}, "sites": [["Na", "1a", 0, 0, 0], ["Li", "2i", 0.4583, 0.3536, 0.1634], ["Pu", "1b", 0, 0, 0.5], ["Cl", "2i", 0.1351, 0.2239, 0.669], ["Cl", "2i", 0.0978, 0.2581, 0.2179], ["Cl", "2i", 0.3714, 0.749, 0.5416], ["Cl", "2i", 0.3952, 0.737, 0.0699]], "relaxed_in": "r²SCAN+rVV10", "starting_structure": "a calculated one from the Alexandria database"}, "values": {"electron_mass_mₑ": "over 50", "electron_masses_by_direction_mₑ": {"at 5° from a": "over 50", "at 17° from b": "over 50", "at 5° from the normal to the ab plane": "over 50"}, "electron_density_of_states_mass_mₑ": 23, "effective_density_of_conduction_states_at_300_K_per_cm3": 2.8e+21, "conduction_bottom_at": "zone-boundary point k = (0.5, 0.5, 0)", "distance_to_the_next_conduction_band_of_its_spin_eV": 0.15, "distance_to_the_conduction_bottom_of_the_other_spin_eV": 0.59, "hole_mass_mₑ": 11, "hole_masses_by_direction_mₑ": {"at 7° from b": 4.3, "at 16° from [1−11]": 42, "at 19° from [10−1]": 46}, "hole_density_of_states_mass_mₑ": 7.6, "effective_density_of_valence_states_at_300_K_per_cm3": 5.3e+20, "valence_top_at": "zone-boundary point k = (0, 0, 0.5)", "distance_to_the_next_valence_band_of_its_spin_eV": 0.14, "distance_to_the_valence_top_of_the_other_spin_eV": 0.03}, "ground_state": {"method": "r²SCAN+rVV10", "program": "dft", "energy_above_hull_meV_per_atom": 93, "magnetic_order": "ferromagnetic", "kind_of_order_is_decided_in_this_method": false}, "notes_on_the_results": {"notes": ["The conduction band comes within 0.02 eV of its bottom at the zone-boundary point k = (0, 0, 0.5) too.", "Electrons, whose edge lies at the zone-boundary point k = (0.5, 0.5, 0): 1300 mₑ at 5° from a, 4000 at 17° from b and 7600 at 5° from the normal to the ab plane, with a harmonic mean of 2600. Their band comes within 0.02 eV of that edge at the zone-boundary point k = (0, 0, 0.5), where the gap counts as direct. Their density-of-states mass, that of one band with both spins which would hold as many carriers as all their valleys do, is 23.0 mₑ. At the edge's own wavevector, the next band of its spin lies 0.22 eV higher. Among the states within 0.1 eV of the edge, that vertical distance falls to about 0.15 eV. The other spin's edge lies about 0.59 eV higher.", "HSE06 puts the conduction bottom at zone-boundary point k = (0, 0.5, 0.5), so the electrons' masses may differ from these.", "The gap of these bands, 0.44 eV, is well under HSE06's, 1.23, so their edges may be other states than the real ones, or have other shapes.", "The remaining notes are on the crystal's structure and ground state.", "The crystal's relaxation moved far from the starting structure.", "The ground state's moments on plutonium are the spins alone, without the orbital moments that spin–orbit coupling brings. The real moments on plutonium, and their order, may be quite different, or they may vanish.", "The magnetic order is undecided, since the lowest states are too close to rank with confidence."], "on_the_method": {"known_error": "We have no test on magnets or on bands as narrow as its electrons' and holes', whose masses depend strongly on the functional, and whose real carriers often hop as small polarons."}}, "run_times": {"this_property": ["r²SCAN+rVV10 single point with band energies, 4 runs (12 atoms, 144 k-points, spin-polarised): from 3.5 min (bands at 100 k-points) to 5.9 min (bands at 206 k-points) on 16 vCPUs (Intel Xeon), summing to 17 min.", "BoltzTraP2, band interpolation and Boltzmann transport (12 atoms, 11 bands, 266 irreducible k-points): 6 s on 4 vCPUs (AMD EPYC).", "Together these used 4.6 vCPU-hours."]}}